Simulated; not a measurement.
{"formula": "Sr2La2MgMnO8", "space_group": "C2/m", "property": "Bader charges", "method": {"name": "r²SCAN+U (U = 1.7 eV on Mn), with Bader's analysis of the density", "program": "our DFT code", "known_error": "In our tests on over 100 crystals, our DFT code's and VASP's mean charges of an element differed by 0.01 e in the median, and by about 0.3 e at most, in perchlorates, where our DFT code's match a calculation with all the electrons."}, "notes": ["Sites are numbered by element in the order of the structure's list, and are given only where an element's atoms differ by 0.05 e or more.", "A Bader charge is not an oxidation state: in a salt it's usually smaller, and in an alloy it also counts how the atoms share the space.", "Our own script averages the atoms' charges, and gives any maximum of the density on a bond between two like atoms of a non-metal or metalloid to those atoms.", "The remaining notes are on the crystal's structure and ground state.", "In our tests on oxides, the gap in r²SCAN with a U missed measured ones by 0.5 eV on average, and was about as often too wide as too narrow.", "r²SCAN+U can choose the wrong magnetic order, or give one to a crystal that really has none."], "values": {"mean_charges_e": {"Sr": 1.59, "La": 2.09, "Mg": 1.74, "Mn": 1.99, "O": -1.39}, "charges_of_unlike_sites_e": {"O1": -1.28, "O2": -1.51, "O3": -1.32, "O4": -1.35, "O5": -1.34, "O6": -1.44, "O7": -1.47, "O8": -1.52, "O9": -1.26}, "mean_basin_volumes_Å3": {"Sr": 16.2, "La": 17.9, "Mg": 4.2, "Mn": 6.6, "O": 13.3}}, "structure": {"cell": {"a": 13.156, "b": 3.84, "c": 15.395, "beta": 107.35}, "sites": [["Sr", "4i", 0.355, 0, 0.2145], ["Sr", "4i", 0.3566, 0, 0.964], ["La", "4i", 0.3624, 0, 0.7122], ["La", "4i", 0.3632, 0, 0.4648], ["Mg", "4i", 0.0058, 0, 0.6286], ["Mn", "4i", 0.0027, 0, 0.8772], ["O", "2a", 0, 0, 0], ["O", "2c", 0, 0, 0.5], ["O", "4i", 0.0008, 0, 0.7579], ["O", "4i", 0.155, 0, 0.1672], ["O", "4i", 0.1564, 0, 0.9162], ["O", "4i", 0.1764, 0, 0.4157], ["O", "4i", 0.1769, 0, 0.6646], ["O", "4i", 0.4972, 0, 0.6273], ["O", "4i", 0.4992, 0, 0.8759]], "relaxed_in": "r²SCAN+U (U = 1.7 eV on Mn)", "starting_structure": "a calculated one from the Alexandria database"}, "ground_state": {"method": "r²SCAN+U", "program": "our DFT code", "energy_above_hull_meV_per_atom": 24, "magnetic_order": "antiferromagnetic"}, "notes_on_the_results": {"notes": ["The remaining notes are on the crystal's structure and ground state.", "The crystal lies 24 meV per atom above another structure of this formula, one from the Materials Project in space group Pmm2."]}, "run_times": {"this_property": ["Our DFT code, r²SCAN+U single point with Bader charges (56 atoms, 72 k-points, spin-polarised): 5.1 min on 16 vCPUs (AMD EPYC)."]}}